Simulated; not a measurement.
{"formula": "V3Zn2N", "space_group": "P4_132", "property": "relaxed structure and formation energy", "method": {"name": "r²SCAN", "program": "dft", "known_error": "On alloys and other crystals with few anions or none in our tests, it missed measured formation enthalpies by 0.05 eV per atom and volumes by 1.5% on average. Its competing phases and elements may have used one too. Put on one zero, their energies agreed within 0.13 meV per atom in nine of ten, but about one magnetic run in fifty ended in another state."}, "notes": ["A learned potential took the relaxation's first steps, and DFT finished it. No distortion of lower symmetry was looked for, except any that an order of spins or orbitals brings, so the crystal may be unstable against one.", "The hull is built from a list of measured and predicted phases of these elements, in the same method. Most of those were relaxed by a learned potential and then loosely by DFT, which in a few left the potential's cell as it was.", "In our tests the cohesive energies of 22 transition metals missed by 0.4 eV per atom on average, and a compound carries its elements' errors in proportion.", "The formation energy is relative to bcc V, hcp Zn and N₂ molecules.", "Our list of phases has no other structure of this formula, so none was compared."], "caution": "Some of these results are doubtful; see the notes after them.", "structure": {"cell": {"a": 6.521}, "sites": [["V", "12d", 0.125, 0.2122, 0.4622], ["Zn", "8c", 0.0731, 0.0731, 0.0731], ["N", "4a", 0.375, 0.375, 0.375]], "relaxed_in": "r²SCAN", "before_relaxation": {"source": "a calculated one from the Materials Project", "space_group": "P4_132", "cell": {"a": 6.578}, "sites": [["V", "12d", 0.125, 0.2129, 0.4629], ["Zn", "8c", 0.0726, 0.0726, 0.0726], ["N", "4a", 0.375, 0.375, 0.375]]}}, "values": {"formation_energy_eV_per_atom": -0.646, "energy_above_hull_meV_per_atom": 0, "cohesive_energy_eV_per_atom": 4.27, "band_gap_eV": 0.0, "states_at_fermi_level_per_eV_per_atom": 0.27, "unenhanced_sommerfeld_coefficient_mJ_per_K2_per_mol_of_atoms": 0.64, "density_g_per_cm3": 7.13, "volume_Å3_per_atom": 11.55, "magnetic_order": "none", "dimensions_of_bonding": 3, "is_polar": false, "nearest_neighbours_Å": {"V–N": 2.03, "Zn–Zn": 2.4}, "neighbours": {"V": "2 N at 2.03 Å (160° apart), 6 V (2 at 2.60 and 4 at 2.80 Å) and 6 Zn (2 at 2.69, 2 at 2.72 and 2 at 2.80 Å)", "Zn": "3 Zn at 2.40 Å and 9 V (3 at 2.69, 3 at 2.72 and 3 at 2.80 Å)", "N": "6 V at 2.03 Å"}, "lowest_mixture_of_other_formulas": [{"formula": "V2N", "space_group": "P-31m", "share_of_atoms": 0.5, "formation_energy_eV_per_atom": -1.094, "structure_is_from": "the Materials Project"}, {"formula": "VZn2", "space_group": "I4/mmm", "share_of_atoms": 0.5, "formation_energy_eV_per_atom": -0.12, "structure_is_from": "Alexandria"}], "energy_above_that_mixture_meV_per_atom": -40}, "notes_on_the_results": {"notes": ["The states at the Fermi level are averaged over about 0.1 eV. Its bands overlap so little that this average may be what gives it most of them, so they and the Sommerfeld coefficient are only rough.", "The relaxed crystal is itself among the listed phases, one from the Materials Project, and the Materials Project or the COD lists a sample in its space group.", "No lower state came from starting with parallel or opposed spins.", "It has no gap, as the valence and conduction bands overlap, by at least 0.14 eV."]}, "run_times": {"relaxation_and_ground_state": ["The learned potential PET-OMat, first guess at the structure, which DFT may not use (24 atoms): 10 s on 4 vCPUs (AMD EPYC).", "r²SCAN single point, 4 runs (24 atoms): from 14 s (128 k-points, light settings) to 31 s (128 k-points, spin-polarised, light settings) on 4 vCPUs (AMD EPYC), summing to 91 s.", "r²SCAN single point, 7 runs: from 13 s (24 atoms, 500 k-points) to 44 s (48 atoms, 64 k-points, spin-polarised, light settings) on 16 vCPUs (AMD EPYC), summing to 3.4 min.", "r²SCAN relaxation (24 atoms, 128 k-points, 4 steps): 11 s on 16 vCPUs (AMD EPYC).", "r²SCAN single point with band energies, 3 runs (24 atoms, 256 k-points): from 15 s (bands at 19 k-points) to 29 s (bands at 121 k-points) on 16 vCPUs (AMD EPYC), summing to 61 s.", "Together these used 80 vCPU-minutes."]}}